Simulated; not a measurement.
{"formula": "Ta5Mo4Au", "space_group": "P4/mmm", "property": "electric field gradients and quadrupole couplings", "method": {"name": "r²SCAN", "program": "dft", "known_error": "These runs use's own PAW data, which differ from the ground state's."}, "notes": ["The gradients are for atoms at rest. Vzz is the tensor's principal value of largest size. A coupling is the size of eQVzz/h, for the isotope's tabulated quadrupole moment Q (Stone, IAEA, INDC(NDS)-0833, 2021). A site's number counts its element's sites in the structure's order.", "Spin–orbit coupling is left out, which can move the gradients at and beside Ta and Au. In our tests it moved some heavy elements' by next to nothing, and Bi's in Bi₂Se₃ by over half."], "caution": "Some of these results are doubtful; see the notes after them.", "values": {"sites": {"Ta1": {"Vzz_1e21_V_per_m2": null}, "Ta2": {"Vzz_1e21_V_per_m2": -4.11, "asymmetry": 0.0, "isotope": "181Ta", "quadrupole_coupling_size_MHz": 315, "highest_NQR_line_MHz": 67.4}, "Ta3": {"Vzz_1e21_V_per_m2": 11.1, "asymmetry": 0.0, "isotope": "181Ta", "quadrupole_coupling_size_MHz": 850, "highest_NQR_line_MHz": 182}, "Mo1": {"Vzz_1e21_V_per_m2": -0.65, "asymmetry": 0.0, "isotope": "95Mo", "quadrupole_coupling_size_MHz": 0.345, "highest_NQR_line_MHz": 0.103}, "Mo2": {"Vzz_1e21_V_per_m2": 5.05, "asymmetry": 0.0, "isotope": "95Mo", "quadrupole_coupling_size_MHz": 2.69, "highest_NQR_line_MHz": 0.806}, "Au": {"Vzz_1e21_V_per_m2": -13.6, "asymmetry": 0.0, "Vzz_axis": "along c (towards a neighbouring Mo)", "isotope": "197Au", "quadrupole_coupling_size_MHz": 180, "highest_NQR_line_MHz": 89.8}}}, "structure": {"cell": {"a": 3.252, "c": 15.999}, "sites": [["Ta", "1a", 0, 0, 0], ["Ta", "2g", 0, 0, 0.1992], ["Ta", "2g", 0, 0, 0.3921], ["Mo", "2h", 0.5, 0.5, 0.0997], ["Mo", "2h", 0.5, 0.5, 0.301], ["Au", "1d", 0.5, 0.5, 0.5]], "relaxed_in": "r²SCAN", "starting_structure": "a calculated one from the Alexandria database"}, "ground_state": {"method": "r²SCAN", "program": "dft", "energy_above_hull_meV_per_atom": 42, "magnetic_order": "none"}, "notes_on_the_results": {"notes": ["In 10²¹ V/m², Vzz comes out as −0.08 (asymmetry 0.00) at Ta1. That isn't given as a value, since it changes much with the k-points.", "By Löwdin's projections in the DFT code, Au's d orbitals hold 9.47 electrons, and dxy + dx²−y² − (dxz + dyz)/2 − dz² is +0.04, with z along the axis of Vzz. These counts move charge from anions to cations, so they compare only between sites with like neighbours, and to about 0.03 electron. A positive imbalance makes Vzz more positive, but uneven p orbitals, which aren't counted, often outweigh it.", "The gradient at Au is less sure than the known error says. Those of linear gold(I) were 11 to 38% too small, and those of square-planar gold(III) up to 1.9 mm/s off, most of all where the measured one is near zero.", "At Ta2, Ta3, Mo1 and Mo2, a coarser mesh of k-points may change the gradient by up to a quarter, or by 0.04 × 10²¹ V/m² where it is small."]}, "run_times": {"this_property": ["r²SCAN single point with electric field gradients (10 atoms, 2,352 k-points): 2.7 min on 4 vCPUs (Intel Xeon).", "r²SCAN single point with electric field gradients on a coarser k-mesh as a check (10 atoms, 1,176 k-points): 70 s on 4 vCPUs (Intel Xeon).", "r²SCAN single point (10 atoms, 512 k-points): 21 s on 4 vCPUs (AMD EPYC).", "Together these used 17 vCPU-minutes."]}}